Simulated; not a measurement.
{"formula": "Ta2O5", "space_group": "Pbam", "property": "large polarons", "method": {"name": "r²SCAN, by Fröhlich's model and Feynman's solution of it, from the band masses, the Born charges and the vibrations at Γ", "program": "dft", "known_error": "In our tests on six simple semiconductors and halides, the electrons' coupling lay within 20% of the value that follows from measurements in five (listed by Devreese, arXiv:cond-mat/0004497) and was half of it in CuCl (whose measured phonon we took from memory), and holes, edges of d or f bands and compounds of Pb, Bi or Po weren't tested."}, "notes": ["Spin–orbit coupling is left out. Where an edge is made of the levels of Ta, other than s levels, it can change that carrier's mass severalfold, and the other values change with the mass.", "Masses are in electron masses, at the polar phonons' energy from each band edge, and α is the Fröhlich coupling. The model leaves out short-range forces, which can trap a carrier whatever its α.", "Here k is in the reciprocal vectors of the cell that is given.", "The remaining notes are on the crystal's structure and ground state.", "In a wide-gap oxide of Ti, V, Nb, Ta, Mo or W, the gap in r²SCAN is typically 0 to 15% below the measured edge of absorption, by our tests."], "caution": "Some of these results are doubtful; see the notes after them.", "values": {"electron_frohlich_coupling": 2.39, "electron_polaron_binding_meV": 204, "electron_polaron_mass_m_e": 1.4, "hole_frohlich_coupling": 6.34, "hole_polaron_binding_meV": null, "hole_polaron_mass_m_e": null, "mean_longitudinal_polar_phonon_meV": 82}, "structure": {"cell": {"a": 5.604, "b": 12.122, "c": 3.564}, "sites": [["Ta", "4g", 0.1473, 0.1424, 0], ["O", "2a", 0, 0, 0], ["O", "4g", 0.1173, 0.7718, 0], ["O", "4h", 0.2363, 0.6179, 0.5]], "relaxed_in": "r²SCAN", "starting_structure": "a calculated one from the Alexandria database"}, "ground_state": {"method": "r²SCAN", "program": "dft", "energy_above_hull_meV_per_atom": 114, "magnetic_order": "none"}, "notes_on_the_results": {"notes": ["ε∞ is 3.65 and ε₀ is 12.7, and 1/ε∞ − 1/ε₀, as a mean over directions, is 0.191. The longitudinal polar modes that screen most lie between 40 and 120 meV. One mean stands for them only roughly.", "Electrons, at the zone-boundary point k = (0, 0, 0.5): the conductivity mass is 0.77, and α uses ⟨√m⟩² = 0.92. Summed over the polar modes, α is 2.39, and with a mean phonon of 83 meV the length √(ħ/2mω) is 7.1 Å. The polaron is bound by 204 meV, and its mass is 1.4. With the band's anisotropy, the coupling is taken to add to the polaron's mass as α = 3.02 would in a round band. By direction and band, the masses run from about 0.46 to 4.7 or more, so one mass stands for them only roughly.", "Holes, at the zone-boundary point k = (0, 0, 0.5): the conductivity mass is 5.1, and α uses ⟨√m⟩² = 6.1. Summed over the polar modes, α is 6.34, and with a mean phonon of 81 meV the length √(ħ/2mω) is 2.8 Å. The polaron is bound by 579 meV, and its mass is 110. With the band's anisotropy, the coupling is taken to add to the polaron's mass as α = 7.49 would in a round band. By direction and band, the masses run from about 2.6 to 14 or more, so one mass stands for them only roughly. The polaron's binding and mass count as no value, since so strongly coupled a carrier may well trap itself and hop, which a large polaron's model doesn't describe.", "The remaining notes are on the crystal's structure and ground state.", "The crystal lies 114 meV per atom above another structure of this formula, one built by analogy with a form of Nb₂O₅, in space group C2/c.", "Another structure of this formula, one from the Materials Project in space group C2/m, lies 101 meV per atom below the crystal."]}, "run_times": {"this_property": ["r²SCAN DFPT Γ-point phonons, permittivity and Born charges with their ground state (14 atoms, 48 k-points, further k-points of its own for the field's response): 30 s on 16 vCPUs (AMD EPYC).", "r²SCAN single point with band energies, 2 runs (14 atoms, 48 k-points): 10 s (bands at 4 k-points) and 18 s (bands at 56 k-points) on 4 vCPUs (AMD EPYC).", "Together these used 9.9 vCPU-minutes."]}}